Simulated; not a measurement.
{"formula": "Cs3SbSe4", "space_group": "Pnma", "property": "refractive index and optical absorption", "method": {"name": "r²SCAN+rVV10 by independent particles, moved to HSE06's gap, without excitons, local fields, phonons or spin–orbit coupling", "program": "dft", "known_error": "In our tests on 54 crystals with direct gaps over 1.2 eV, it missed the refractive index measured below the gap by 3% on average, while Abbe numbers were about a quarter too high, and absorption near the edge was often only half the measured."}, "notes": ["If p, d or f levels of Sb form a band edge, spin–orbit coupling mixes them, which can brighten a weak or forbidden transition, though not one that parity forbids, and can shrink the spread between polarisations.", "The onsets share the error of HSE06's gap. In our tests on 150 semiconductors to which it gave 1 to 4 eV, HSE06 missed the measured gap by 0.3 eV on average, and was up to about 1 eV too narrow in ionic ones.", "The remaining notes are on the crystal's structure and ground state.", "The gap in r²SCAN+rVV10 is typically 20 to 30% too narrow, by our tests."], "caution": "The crystal's structure or ground state is in some doubt; see the notes after the results.", "structure": {"cell": {"a": 10.166, "b": 11.937, "c": 10.385}, "sites": [["Cs", "4c", 0.1475, 0.25, 0.0932], ["Cs", "8d", 0.0482, 0.5408, 0.303], ["Sb", "4c", 0.2266, 0.25, 0.5245], ["Se", "4c", 0.0041, 0.25, 0.4223], ["Se", "4c", 0.1979, 0.25, 0.7617], ["Se", "8d", 0.1541, 0.5769, 0.9628]], "relaxed_in": "r²SCAN+rVV10", "starting_structure": "a calculated one from the Materials Project"}, "values": {"refractive_index_at_long_wavelengths": 2.11, "electronic_permittivity": 4.46, "refractive_index_at_589_nm": 2.27, "refractive_index_at_589_nm_by_polarisation": {"along a": 2.31, "along b": 2.29, "along c": 2.21}, "birefringence_at_long_wavelengths": 0.045, "birefringence_at_589_nm": 0.095, "abbe_number": null, "onset_of_direct_absorption_at_1_per_μm_eV": 2.73, "onset_above_band_gap_eV": 0.18, "onset_of_direct_absorption_at_10_per_μm_eV": 2.86, "direct_absorption_at_589_nm_per_μm": 0, "efficiency_of_an_ideal_solar_cell_0.5_μm_thick_by_direct_absorption_percent": 8.0}, "ground_state": {"method": "r²SCAN+rVV10", "program": "dft", "energy_above_hull_meV_per_atom": 0, "magnetic_order": "none"}, "notes_on_the_results": {"notes": ["Every transition is moved up by 0.61 eV, which makes the least direct gap 2.55 eV, as in HSE06. That is also its band gap.", "The transition across r²SCAN+rVV10's least direct gap, at Γ, is weak: its Kane energy 2|p|²/m is 0.03 eV, as a mean over polarisations (0.00 along a, 0.08 along b and 0.00 along c). The first transition at that point whose mean Kane energy is 1 eV or more lies 0.19 eV higher.", "Some polarisation reaches 1 per μm at 2.71 eV, and at 2.79 eV all of them do, a spread of 0.08 eV. By axis, it is first reached at 2.71 eV along a, 2.74 eV along b and 2.79 eV along c.", "Up to 10 eV, the mean ε₂, smoothed by 0.1 eV, has peaks of 3.1 at 3.2 eV, 5.2 at 5.3 eV, 6.8 at 5.9 eV and 6.5 at 7.7 eV.", "The mean index rises by 0.2086 from 656 to 486 nm, for an Abbe number of 6.1, which doesn't count, since the crystal absorbs at or near those wavelengths.", "Sunlight (AM1.5G) offers 5.6 mA/cm² above the band gap of 2.55 eV, of which a film 500 nm thick on a mirror, with no reflection at its front, absorbs 3.9. With only the radiative loss of a perfect absorber with that gap, a film's efficiency would be 8.0%.", "The remaining notes are on the crystal's structure and ground state.", "Learned potentials relaxed some other structures of this formula and put them higher, and DFT didn't calculate them, so one may still be lower."]}, "run_times": {"this_property": ["HSE06 single point with band energies (32 atoms, 4 k-points, bands at 4 k-points): 58 s on 32 vCPUs (AMD EPYC).", "r²SCAN+rVV10 single point with independent-particle optics (32 atoms, 3×3×3 k-mesh, 421 bands, k·p interpolation between the k-points): 87 s on 16 vCPUs (AMD EPYC).", "r²SCAN+rVV10 single point with independent-particle optics (32 atoms, 3×3×3 k-mesh, 1 k-point for the optics, 68 empty bands): 60 s on 16 vCPUs (AMD EPYC).", "Together these used 70 vCPU-minutes."]}}